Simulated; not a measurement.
{"formula": "Mg6Pd5As", "space_group": "Immm", "property": "orbital make-up of the electronic states", "method": {"name": "r²SCAN, with Löwdin's projections of the states", "program": "our DFT code", "known_error": "In our tests on 61 crystals, our DFT code and VASP agreed within 0.05 eV on a centre and 1 point on a share nine times in ten, but another choice of orbitals often changes a share by 10 to 60% of itself, and typically moves a centre by 0.1 eV, or by 0.3 for an early metal's d and 0.7 for a metal's p."}, "notes": ["Our DFT code projects the states on free atoms' orbitals, made orthogonal by Löwdin's method, and our own script averages over energy, so counts and shares are approximate.", "A shell's centre is the mean energy of the middle 80% of its filled states, over all its element's atoms, and its marks are the means around their 10% and 90% points. Its count includes its share of the bonds, so a formally empty shell has one too.", "Energies are from the Fermi level, and states are counted down to −12 eV, or −17 for As 4s and As 4p. A shell may have gaps between its marks, so its centre is a mean and needn't be a level. Weight in a distant band can pull a mark far out, and the centre too.", "Densities of states are of both spins, and are converged to about 5%, except beside narrow peaks and in dips. Those at the Fermi level are averaged over about 0.1 eV, so beside a steep edge they take in its tail."], "caution": "Some of these results are doubtful; see the notes after them.", "structure": {"cell": {"a": 4.403, "b": 6.563, "c": 13.435}, "sites": [["Mg", "4g", 0, 0.2407, 0], ["Mg", "8l", 0, 0.2536, 0.3317], ["Pd", "2b", 0, 0.5, 0.5], ["Pd", "4i", 0, 0, 0.1655], ["Pd", "4j", 0.5, 0, 0.3288], ["As", "2c", 0.5, 0.5, 0]], "relaxed_in": "r²SCAN", "starting_structure": "a calculated one from the Alexandria database"}, "values": {"filled_shells": {"Pd 4d": {"electrons_per_atom": 9.7, "centre_eV": -3.12, "lower_mark_eV": -4.3, "upper_mark_eV": -2.0}, "As 4s": {"electrons_per_atom": 1.9, "centre_eV": -11.21, "lower_mark_eV": -12.0, "upper_mark_eV": -3.9}, "As 4p": {"electrons_per_atom": 4.5, "centre_eV": -3.66, "lower_mark_eV": -5.9, "upper_mark_eV": -0.9}}, "states_at_the_fermi_level_per_eV_per_atom": 0.31, "mean_states_per_eV_per_atom_in_ranges_from_the_fermi_level": {"−1.5 to 0 eV": 0.33, "−0.3 to 0 eV": 0.29, "0 to 0.3 eV": 0.29, "0 to 1.5 eV": 0.28}, "shares_at_the_fermi_level_percent": {"Pd 4d": 22, "As 4p": 11, "As 4s": 1, "the rest": 66}, "states_at_the_fermi_level_per_eV_per_atom_of_its_element": {"Pd 4d": 0.16, "As 4s": 0.029, "As 4p": 0.42}}, "ground_state": {"method": "r²SCAN", "program": "our DFT code", "energy_above_hull_meV_per_atom": 70, "magnetic_order": "none"}, "notes_on_the_results": {"notes": ["Within 1.5 eV of the Fermi level the density of states, per eV and atom and averaged over about 0.1 eV, is highest (0.43) at −1.15 eV. Within 1.5 eV of the Fermi level it is lowest (0.23) at +0.40 eV.", "The rest of the states lies in shells that aren't named, such as most elements' outer s, or in no orbital, as between the atoms. At the Fermi level it is so large that the named shells are a poor description. Most metals' empty p shells aren't projected on, so their neighbours' counts and shares take in part of that weight."]}, "run_times": {"this_property": ["Our DFT code, r²SCAN single point with density of states (12 atoms, 9×9×9 k-mesh, 16×16×16 k-mesh for the density of states): 57 s on 16 vCPUs (AMD EPYC)."]}}